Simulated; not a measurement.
{"formula": "MnSb2O4", "space_group": "P4_2/mbc", "property": "phonon spectrum", "method": {"name": "harmonic phonons by finite displacements in r²SCAN+U", "program": "The DFT code for the forces and phonopy 4.13 for the interpolation, with our own scripts for the force constants and sums", "known_error": "In our tests of r²SCAN on magnetic insulators, mostly with a U, the highest optical frequency at Γ, without any longitudinal shift, was typically 1% from the measured one and at worst 35% (17 crystals), and the entropy, which lacks the spins' part, up to 22% too low (4)."}, "notes": ["The force constants are from frozen waves at 6 distinct wavevectors, on a superlattice that is at least 12 Å across.", "The LO–TO splitting is from Born charges and ε∞ found by perturbation theory with PBEsol+U, on the crystal as relaxed in PBEsol+U, with a U of 3.9 eV on Mn, so the longitudinal modes and the highest frequency are less sure than the rest.", "The sums over the modes are given whether or not the crystal survives to each temperature, and leave out anharmonicity, thermal expansion and the spins' part.", "An instability between the calculated wavevectors could be missed, as could a weak one to a uniform strain.", "The Debye temperature is that of a Debye spectrum with the same mean frequency, and can lie far from the usual one, which rests on the sound waves.", "The dispersion's lines are in the reciprocal axes of the conventional cell, and run from Γ up to the wave that doubles the primitive cell. A point with * is interpolated, which is least sure for the lowest branches, and can make a real mode imaginary. At ζ = 0 the longitudinal modes have their shift for that direction.", "The values leave out spin–orbit coupling.", "The remaining notes are on the crystal's structure and ground state.", "In our tests on oxides of divalent Mn or Ni, the gap in r²SCAN with a U was mostly too narrow, by up to 1.8 eV.", "r²SCAN+U can choose the wrong magnetic order, or give one to a crystal that really has none."], "values": {"has_imaginary_modes": false, "highest_frequency_cm-1": 722, "optical_frequencies_at_gamma_cm-1": [49, 53, 53, 58, 73, 73, 78, 84, 88, 94, 94, 95, 104, 110, 117, 117, 123, 128, 128, 133, 133, 150, 153, 164, 164, 164, 169, 175, 175, 176, 180, 192, 203, 220, 220, 224, 224, 238, 238, 247, 276, 277, 277, 290, 320, 321, 321, 321, 332, 332, 339, 342, 361, 376, 391, 391, 414, 453, 457, 457, 466, 476, 476, 488, 511, 540, 540, 540, 541, 577, 578, 578, 612, 622, 622, 657, 670, 688, 688, 705, 722], "frequencies_at_zone_boundary_cm-1": {"M": [20, 20, 37, 37, 47, 47, 53, 53, 67, 67, 93, 93, 105, 105, 106, 106, 112, 112, 114, 114, 118, 118, 137, 137, 156, 156, 160, 160, 171, 171, 183, 183, 186, 186, 190, 190, 202, 202, 220, 220, 234, 234, 265, 265, 277, 277, 315, 315, 320, 320, 323, 323, 352, 352, 354, 354, 385, 385, 392, 392, 457, 457, 479, 479, 480, 480, 503, 503, 540, 540, 541, 541, 574, 574, 588, 588, 650, 650, 688, 688, 692, 692, 704, 704], "X": [34, 34, 43, 43, 56, 56, 57, 57, 66, 66, 89, 89, 89, 89, 106, 106, 116, 116, 127, 127, 133, 133, 134, 134, 135, 135, 145, 145, 164, 164, 181, 181, 200, 200, 205, 205, 212, 212, 214, 214, 238, 238, 266, 266, 277, 277, 310, 310, 321, 321, 327, 327, 340, 340, 367, 367, 373, 373, 407, 407, 452, 452, 468, 468, 482, 482, 509, 509, 540, 540, 540, 540, 574, 574, 597, 597, 635, 635, 679, 679, 694, 694, 713, 713], "Z": [41, 41, 64, 64, 67, 67, 67, 67, 76, 76, 86, 86, 91, 91, 103, 103, 111, 111, 127, 127, 137, 137, 146, 146, 148, 148, 180, 180, 186, 186, 194, 194, 196, 196, 202, 202, 207, 207, 212, 212, 219, 219, 227, 227, 313, 313, 318, 318, 321, 321, 345, 345, 347, 347, 355, 355, 359, 359, 398, 398, 455, 455, 460, 460, 469, 469, 490, 490, 559, 559, 581, 581, 584, 584, 635, 635, 638, 638, 675, 675, 680, 680, 704, 704], "R": [46, 46, 51, 51, 62, 62, 69, 69, 78, 78, 86, 86, 94, 94, 98, 98, 119, 119, 122, 122, 148, 148, 148, 148, 159, 159, 165, 165, 178, 178, 182, 182, 192, 192, 197, 197, 216, 216, 222, 222, 223, 223, 226, 226, 311, 311, 316, 316, 339, 339, 342, 342, 346, 346, 351, 351, 372, 372, 375, 375, 457, 457, 462, 462, 480, 480, 483, 483, 564, 564, 568, 568, 594, 594, 613, 613, 654, 654, 673, 673, 693, 693, 694, 694], "A": [51, 51, 51, 51, 55, 55, 55, 55, 82, 82, 82, 82, 104, 104, 104, 104, 119, 119, 119, 119, 138, 138, 138, 138, 163, 163, 163, 163, 189, 189, 189, 189, 198, 198, 198, 198, 214, 214, 214, 214, 221, 221, 221, 221, 322, 322, 322, 322, 333, 333, 333, 333, 354, 354, 354, 354, 367, 367, 367, 367, 465, 465, 465, 465, 479, 479, 479, 479, 568, 568, 568, 568, 595, 595, 595, 595, 678, 678, 678, 678, 684, 684, 684, 684]}, "dispersion_cm-1": {"(ζ, 0, 0)": {"ζ = 0": [0, 0, 0, 49, 53, 53, 58, 73, 78, 82, 84, 88, 94, 94, 95, 104, 110, 117, 117, 123, 128, 128, 133, 133, 150, 153, 164, 164, 164, 169, 175, 175, 176, 180, 192, 203, 220, 220, 224, 227, 238, 240, 247, 276, 277, 277, 290, 320, 321, 321, 331, 332, 339, 342, 353, 361, 376, 391, 391, 414, 453, 457, 457, 466, 476, 488, 507, 511, 540, 540, 540, 541, 577, 578, 579, 612, 622, 657, 670, 672, 688, 700, 705, 722], "ζ = 1/4*": [18, 25, 30, 47, 48, 54, 58, 64, 78, 79, 87, 88, 90, 92, 94, 109, 111, 122, 123, 125, 127, 128, 131, 134, 140, 148, 149, 159, 165, 169, 177, 177, 184, 193, 199, 205, 217, 217, 218, 222, 237, 238, 256, 273, 277, 277, 296, 320, 321, 322, 325, 330, 337, 343, 358, 364, 373, 385, 396, 414, 452, 456, 458, 473, 474, 487, 508, 510, 540, 540, 540, 541, 573, 577, 586, 608, 625, 648, 671, 682, 686, 702, 705, 720], "ζ = 1/2": [34, 34, 43, 43, 56, 56, 57, 57, 66, 66, 89, 89, 89, 89, 106, 106, 116, 116, 127, 127, 133, 133, 134, 134, 135, 135, 145, 145, 164, 164, 181, 181, 200, 200, 205, 205, 212, 212, 214, 214, 238, 238, 266, 266, 277, 277, 310, 310, 321, 321, 327, 327, 340, 340, 367, 367, 373, 373, 407, 407, 452, 452, 468, 468, 482, 482, 509, 509, 540, 540, 540, 540, 574, 574, 597, 597, 635, 635, 679, 679, 694, 694, 713, 713]}, "(ζ, ζ, 0)": {"ζ = 0": [0, 0, 0, 49, 53, 53, 58, 73, 78, 82, 84, 88, 94, 94, 95, 104, 110, 117, 117, 123, 128, 128, 133, 133, 150, 153, 164, 164, 164, 169, 175, 175, 176, 180, 192, 203, 220, 220, 224, 227, 238, 240, 247, 276, 277, 277, 290, 320, 321, 321, 331, 332, 339, 342, 353, 361, 376, 391, 391, 414, 453, 457, 457, 466, 476, 488, 507, 511, 540, 540, 540, 541, 577, 578, 579, 612, 622, 657, 670, 672, 688, 700, 705, 722], "ζ = 1/4*": [8, 24, 45, 47, 47, 53, 57, 58, 65, 76, 88, 93, 94, 95, 98, 106, 115, 118, 120, 122, 129, 129, 131, 132, 136, 151, 158, 159, 162, 168, 175, 180, 186, 194, 202, 205, 211, 212, 218, 220, 232, 238, 260, 270, 277, 277, 300, 320, 320, 321, 322, 335, 338, 348, 353, 368, 370, 387, 391, 411, 451, 457, 464, 475, 478, 485, 504, 510, 540, 540, 540, 541, 572, 577, 586, 598, 637, 649, 675, 684, 688, 700, 702, 717], "ζ = 1/2": [20, 20, 37, 37, 47, 47, 53, 53, 67, 67, 93, 93, 105, 105, 106, 106, 112, 112, 114, 114, 118, 118, 137, 137, 156, 156, 160, 160, 171, 171, 183, 183, 186, 186, 190, 190, 202, 202, 220, 220, 234, 234, 265, 265, 277, 277, 315, 315, 320, 320, 323, 323, 352, 352, 354, 354, 385, 385, 392, 392, 457, 457, 479, 479, 480, 480, 503, 503, 540, 540, 541, 541, 574, 574, 588, 588, 650, 650, 688, 688, 692, 692, 704, 704]}, "(0, 0, ζ)": {"ζ = 0": [0, 0, 0, 49, 53, 53, 58, 73, 73, 78, 84, 88, 94, 94, 104, 104, 110, 117, 117, 123, 128, 128, 133, 133, 150, 153, 164, 164, 169, 170, 175, 175, 176, 180, 192, 203, 220, 220, 224, 224, 238, 238, 247, 276, 277, 277, 290, 321, 321, 321, 332, 332, 339, 342, 357, 361, 376, 391, 391, 414, 453, 457, 457, 466, 476, 476, 488, 511, 540, 540, 540, 577, 578, 578, 612, 622, 622, 657, 665, 670, 688, 688, 705, 722], "ζ = 1/4*": [23, 23, 53, 57, 64, 64, 70, 70, 72, 79, 82, 86, 86, 99, 99, 116, 116, 116, 119, 121, 125, 125, 145, 145, 160, 161, 165, 166, 166, 170, 179, 183, 186, 186, 188, 210, 212, 212, 220, 220, 233, 233, 235, 260, 296, 297, 297, 322, 322, 330, 330, 330, 330, 347, 356, 371, 373, 381, 381, 413, 453, 459, 459, 461, 472, 472, 487, 501, 551, 551, 559, 581, 581, 582, 620, 628, 628, 650, 671, 673, 685, 685, 703, 714], "ζ = 1/2": [41, 41, 64, 64, 67, 67, 67, 67, 76, 76, 86, 86, 91, 91, 103, 103, 111, 111, 127, 127, 137, 137, 146, 146, 148, 148, 180, 180, 186, 186, 194, 194, 196, 196, 202, 202, 207, 207, 212, 212, 219, 219, 227, 227, 313, 313, 318, 318, 321, 321, 345, 345, 347, 347, 355, 355, 359, 359, 398, 398, 455, 455, 460, 460, 469, 469, 490, 490, 559, 559, 581, 581, 584, 584, 635, 635, 638, 638, 675, 675, 680, 680, 704, 704]}}, "density_of_states": {"bin_width_cm-1": 40, "percent_of_modes": [2, 10, 10, 10, 10, 9, 2, 4, 9, 5, 1, 6, 3, 3, 5, 2, 4, 5, 0]}, "mean_frequency_cm-1": 302, "mean_frequency_by_element_cm-1": {"Mn": 196, "Sb": 159, "O": 400}, "debye_temperature_of_the_mean_frequency_K": 580, "widest_gap_cm-1": 36, "branch_groups": [{"branches": 60, "range_cm-1": [0, 415], "kinetic_energy_percent": {"O": 43, "Sb": 37, "Mn": 20}}, {"branches": 8, "range_cm-1": [451, 511], "kinetic_energy_percent": {"O": 92}}, {"branches": 16, "range_cm-1": [540, 722], "kinetic_energy_percent": {"O": 92}}], "zero_point_energy_meV_per_atom": 56.2, "vibrational_free_energy_meV_per_atom": {"50 K": 56, "100 K": 53, "200 K": 39, "298 K": 17, "600 K": -88, "1000 K": -283}, "vibrational_entropy_J_per_K_mol_atoms": {"50 K": 3.0, "100 K": 8.2, "200 K": 17.6, "298 K": 25.1, "600 K": 40.6, "1000 K": 52.8}, "isochoric_heat_capacity_J_per_K_mol_atoms": {"50 K": 5.0, "100 K": 10.4, "200 K": 16.9, "298 K": 20.2, "600 K": 23.5, "1000 K": 24.4}, "isochoric_specific_heat_at_298_K_J_per_g_K": 0.39, "mean_on_site_force_constant_N_per_m": {"Mn": 146, "Sb": 325, "O": 185}, "rms_displacement_along_one_axis_at_298_K_Å": {"Mn": 0.107, "Sb": 0.112, "O": 0.128}, "rms_displacement_along_one_axis_at_0_K_Å": {"Mn": 0.045, "Sb": 0.039, "O": 0.063}, "rms_displacement_by_axis_at_298_K_Å": {"Mn": {"c": 0.088, "perpendicular to c": 0.115}, "Sb": {"c": 0.101, "perpendicular to c": 0.117}, "O": {"c": 0.099, "perpendicular to c": 0.14}}}, "measured": ["Measured: highest zone-centre phonon 670 cm⁻¹ (Raman)."], "structure": {"cell": {"a": 8.763, "c": 6.007}, "sites": [["Mn", "4d", 0, 0.5, 0.25], ["Sb", "8h", 0.1676, 0.18, 0], ["O", "8g", 0.18, 0.68, 0.25], ["O", "8h", 0.1438, 0.3999, 0]], "relaxed_in": "r²SCAN+U (U = 1.7 eV on Mn)", "starting_structure": "a calculated one from the Materials Project"}, "ground_state": {"method": "r²SCAN+U", "program": "dft", "energy_above_hull_meV_per_atom": 0, "magnetic_order": "antiferromagnetic"}, "notes_on_the_results": {"notes": ["The optical frequencies at Γ are without the shift of the longitudinal modes, which takes none above the highest.", "The zone's boundary is listed only where a wave doubles the cell. The softest mode there has 61% of its kinetic energy on Sb, 23% on Mn and 16% on O, and moves the atoms mostly perpendicular to c. Mn moves furthest.", "The forces are those of its calculated antiferromagnetic order at 0 K."]}, "run_times": {"this_property": ["r²SCAN+U single point, 58 runs (spin-polarised): from 43 s (28 atoms, 64 k-points) to 2.6 min (56 atoms, 32 k-points) on 16 vCPUs, summing to 95 min.", "PBEsol+U single point, 2 runs (28 atoms, spin-polarised): 31 s (24 k-points) and 86 s (90 k-points) on 4 vCPUs (AMD EPYC).", "PBEsol+U relaxation (28 atoms, 24 k-points, spin-polarised, 6 steps): 27 s on 16 vCPUs (AMD EPYC).", "PBEsol+U single point with band energies, 2 runs (28 atoms, 90 k-points, spin-polarised): 37 s (bands at 22 k-points) and 63 s (bands at 59 k-points) on 16 vCPUs (AMD EPYC).", "PBEsol+U DFPT permittivity and Born charges with their ground state (28 atoms, 45 k-points, 96-point k-mesh for the field's response in a reduced basis, spin-polarised): 5.8 min on 16 vCPUs (AMD EPYC).", "phonopy, phonon spectrum and thermal properties from given force constants (28 atoms): 5 s on 4 vCPUs (AMD EPYC).", "phonopy, phonon density of states from given force constants (28 atoms): 3 s on 4 vCPUs (AMD EPYC).", "phonopy, phonon dispersion from given force constants (28 atoms): 2 s on 4 vCPUs (AMD EPYC).", "Together these used 28 vCPU-hours."]}}